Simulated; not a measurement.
{"formula": "Pa6BCl15", "space_group": "Im-3m", "property": "relaxed structure and formation energy", "method": {"name": "r²SCAN+rVV10", "program": "dft", "known_error": "On compounds of Pa to Cm in our tests, with or without rVV10, it missed over 50 measured formation enthalpies by 0.07 to 0.08 eV per atom and 147 volumes by 2.2% on average. Its competing phases and elements may have used any of our builds. Put on one zero, their energies agreed within 0.13 meV per atom in nine of ten, but about one magnetic run in fifty ended in another state."}, "notes": ["A learned potential took the relaxation's first steps, and DFT finished it. No distortion of lower symmetry was looked for, except any that an order of spins or orbitals brings, so the crystal may be unstable against one.", "The values with spin–orbit coupling rest on a further run, with no atom moved and the spins started along c. All the others leave it out. With Pa to Cm we haven't tested the coupling's effect on the formation energy against measurement, and it can differ much between functionals and between programs.", "The hull is built from a list of measured and predicted phases of these elements, in the same method. Most of those were relaxed by a learned potential and then loosely by DFT, which in a few left the potential's cell as it was.", "In our tests the cohesive energies of Th to Cm missed by up to 1 eV per atom.", "A label such as Cl1 counts that element's sites, in the structure's order.", "Our list of phases has no other structure of this formula, so none was compared.", "Few compounds of Pa have been made, so a missing competing phase is likelier than usual.", "A partly filled 5f shell has several states in r²SCAN, and a calculation can end in one that is up to 0.1 eV per atom above the lowest, with another gap and another ranking of the magnetic orders.", "The moments on protactinium are the spins alone, without the orbital moment, which opposes the spin and is usually as large or larger. The real moments on protactinium, and their order, may be quite different, or they may vanish.", "Protactinium has no stable isotope, so this crystal is radioactive.", "Its gap is called direct or indirect in the zone of the magnetic cell, which is twice as large as the crystal's primitive cell and folds its bands. r²SCAN puts the filled 5f levels of protactinium too high and the empty ones too low, so the real gap may be much wider than r²SCAN's, as it was by 1.5 to 2 eV in our tests of three dioxides.", "Its band edges weren't searched for again with spin–orbit coupling, so its gap with that may be too wide. Its two gaps alone don't show whether spin–orbit coupling has inverted the bands.", "With spin–orbit coupling a gap in r²SCAN+rVV10 is usually too narrow, unless the bands are inverted, so it needn't be nearer the real one than the gap without.", "r²SCAN+rVV10 can choose the wrong magnetic order, or give one to a crystal that really has none."], "caution": "Some of these results are doubtful; see the notes after them.", "structure": {"cell": {"a": 10.716}, "sites": [["Pa", "12e", 0.2404, 0, 0], ["B", "2a", 0, 0, 0], ["Cl", "6b", 0, 0.5, 0.5], ["Cl", "24h", 0, 0.2538, 0.2538]], "relaxed_in": "r²SCAN+rVV10", "before_relaxation": {"source": "a calculated one from the Alexandria database", "space_group": "Im-3m", "cell": {"a": 10.826}, "sites": [["Pa", "12e", 0.2353, 0, 0], ["B", "2a", 0, 0, 0], ["Cl", "6b", 0, 0.5, 0.5], ["Cl", "24h", 0, 0.25, 0.25]]}}, "values": {"formation_energy_eV_per_atom": -1.957, "energy_above_hull_meV_per_atom": 84, "cohesive_energy_eV_per_atom": 5.01, "band_gap_eV": 0.54, "gap_is_direct": true, "least_direct_gap_eV": 0.54, "density_g_per_cm3": 5.2, "volume_Å3_per_atom": 27.97, "magnetic_order": "antiferromagnetic", "kind_of_order_is_decided_in_this_method": true, "net_moment_μB_per_formula_unit": 0.0, "formation_energy_with_spin_orbit_eV_per_atom": -1.955, "band_gap_with_spin_orbit_eV": 0.36, "dimensions_of_bonding": 3, "is_polar": false, "nearest_neighbours_Å": {"Pa–B": 2.58, "Pa–Cl": 2.72}, "neighbours": {"Pa": "1 B at 2.58 Å and 5 Cl (4 at 2.72 and 1 at 2.78 Å) [PaBCl₅ octahedron, angles 87 to 93°]", "B": "6 Pa at 2.58 Å", "Cl1": "2 Pa at 2.78 Å (180° apart)", "Cl2": "2 Pa at 2.72 Å (84° apart)"}, "shortest_distances_of_other_pairs_Å": {"Pa–Pa": 3.64}, "lowest_mixture_of_other_formulas": [{"formula": "PaCl3", "space_group": "P6_3/m", "share_of_atoms": 0.909, "formation_energy_eV_per_atom": -2.192, "structure_is_by_analogy": true}, {"formula": "PaB2", "space_group": "P6/mmm", "share_of_atoms": 0.068, "formation_energy_eV_per_atom": -0.705, "structure_is_by_analogy": true}, {"formula": "Pa", "share_of_atoms": 0.023}], "energy_above_that_mixture_meV_per_atom": 84}, "notes_on_the_results": {"notes": ["Through its 5 Cl, Pa shares corners with 5 Pa (Pa–Cl–Pa 84 to 180°). That count leaves out B.", "The formation energy is relative to tetragonal Pa, α-rhombohedral B and Cl₂ molecules.", "In its magnetic order, a distortion strains the crystal by up to 0.3% and shifts atoms by up to 0.05 Å, which is averaged out in the structure that is given."]}, "run_times": {"relaxation_and_ground_state": ["The learned potential PET-MAD, first guess at the structure, which DFT may not use (22 atoms): 13 s on 4 vCPUs (AMD EPYC).", "r²SCAN+rVV10 single point, 4 runs (22 atoms): from 22 s (32 k-points, light settings) to 52 s (3×3×3 k-mesh, spin-polarised) on 4 vCPUs (Intel Xeon), summing to 2.5 min.", "r²SCAN+rVV10 single point, 17 runs (spin-polarised): from 8 s (22 atoms, 3×3×3 k-mesh, light settings) to 68 s (44 atoms, 32 k-points) on 16 vCPUs, summing to 7.9 min.", "r²SCAN+rVV10 relaxation, 5 runs (spin-polarised): from 26 s (22 atoms, 4×4×4 k-mesh, 2 steps) to 88 s (44 atoms, 18 k-points, 5 steps) on 16 vCPUs (Intel Xeon), summing to 4.7 min.", "r²SCAN+rVV10 single point, 3 runs (spin-polarised, light settings): from 2.6 min to 6.3 min (both of those: 44 atoms, 16 k-points) on 16 vCPUs (Intel Xeon), summing to 12 min.", "r²SCAN+rVV10 single point, 2 runs (22 atoms, 3×3×3 k-mesh, spin-polarised, light settings): 2.4 to 3.1 min each on 4 vCPUs (Intel Xeon).", "r²SCAN+rVV10 single point with band energies, 3 runs (44 atoms, spin-polarised): from 73 s (16 k-points, bands at 11 k-points) to 4.0 min (32 k-points, bands at 24 k-points) on 16 vCPUs (Intel Xeon), summing to 7.7 min.", "r²SCAN+rVV10+SOC single point with band energies (44 atoms, 16 k-points, bands at 11 k-points): 3.9 min on 16 vCPUs (Intel Xeon).", "Together these used 10 vCPU-hours."]}}